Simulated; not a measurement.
{"formula": "LaAlIrO6", "space_group": "P-31c", "property": "Mössbauer parameters", "of": {"nucleus": "193Ir"}, "method": {"name": "r²SCAN", "program": "dft", "known_error": "These runs use the DFT code's usual PAW data, as the ground state did."}, "notes": ["The hyperfine field rests on the calculated magnetic order, leaves out its orbital and dipolar parts, which can be as large, and isn't given as a value. It has hardly been tested at this nucleus, and may be several times off.", "Spin–orbit coupling is left out, which can move the gradients at and beside Ir. In our tests it moved some heavy elements' by next to nothing, and Bi's in Bi₂Se₃ by over half.", "The gradients are those of the magnetic state, whose order, uneven filling of the orbitals or slight distortion can give a site a gradient or an asymmetry that the structure's symmetry forbids.", "The gradient at Ir depends on how its open d shell is filled, which spin–orbit coupling, left out here, can change. In our tests on four salts of Fe with nearly degenerate d orbitals, the splittings were mostly 1.6 to 3 times too large.", "The remaining notes are on the crystal's structure and ground state.", "The magnetic orders were compared without spin–orbit coupling, which is strong on Ir, and can change which is lowest.", "r²SCAN can choose the wrong magnetic order, or give one to a crystal that really has none."], "caution": "The crystal's structure or ground state is in some doubt; see the notes after the results.", "values": {"sites": {"Ir": {"isomer_shift_mm_per_s": 0.86, "quadrupole_splitting_mm_per_s": 0.75, "Vzz_1e21_V_per_m2": 4.8, "asymmetry": 0.21, "Vzz_axis": "along c", "contact_hyperfine_field_T": null}}}, "structure": {"cell": {"a": 5.056, "c": 10.434}, "sites": [["La", "2b", 0, 0, 0], ["Al", "2c", "1/3", "2/3", 0.25], ["Ir", "2d", "2/3", "1/3", 0.25], ["O", "12i", 0.0035, 0.3739, 0.1488]], "relaxed_in": "r²SCAN", "starting_structure": "a calculated one from the Alexandria database"}, "ground_state": {"method": "r²SCAN", "program": "dft", "energy_above_hull_meV_per_atom": 16, "magnetic_order": "antiferromagnetic", "kind_of_order_is_decided_in_this_method": null}, "notes_on_the_results": {"notes": ["The parameters are for atoms at rest. Velocities are for the γ ray of 73 keV. The splitting has the sign of eQVzz, for the ground level's tabulated quadrupole moment Q of +751 mb (Stone, IAEA, INDC(NDS)-0833, 2021).", "At Ir the calculation gives a contact hyperfine field of size 87.3 T.", "By Löwdin's projections in the DFT code, Ir's d orbitals hold 6.54 electrons, and dxy + dx²−y² − (dxz + dyz)/2 − dz² is −0.02, with z along the axis of Vzz. These counts move charge from anions to cations, so they compare only between sites with like neighbours, and to about 0.03 electron. A positive imbalance makes Vzz more positive, but uneven p orbitals, which aren't counted, often outweigh it.", "The isomer shift is against Ir metal, from the density at the nucleus by a straight line that is fitted to the measured shifts of 7 sites. So few sites make the known error itself unsure, and five of them are complex ions, which we calculated in salts of our own choice.", "The remaining notes are on the crystal's structure and ground state.", "The magnetic order is undecided, since the states that were compared may fill their orbitals differently.", "Without a U, the gap in r²SCAN of a compound with moments on an open d shell can be several times too narrow.", "We don't give a verdict on whether the magnetic order is decided, which is in doubt."]}, "run_times": {"this_property": ["r²SCAN single point with electric field gradients (36 atoms, 90 k-points, spin-polarised): 82 s on 16 vCPUs (Intel Xeon).", "r²SCAN single point (36 atoms, 90 k-points, spin-polarised): 36 s on 16 vCPUs (AMD EPYC).", "Together these used 31 vCPU-minutes."]}}